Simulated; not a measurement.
{"formula": "CsV(SO4)2", "space_group": "P-3", "property": "band gap and magnetic moments under pressure", "method": {"name": "r²SCAN+U (U = 1 eV on V), from cells of slightly less and more volume with the shape and atoms relaxed, at 0 K", "program": "dft", "known_error": "In our tests of r²SCAN on nine mostly stiff crystals without moments, the gap's dE/d ln V was on average 1.0 eV from the measured one and its dE/dP 7 meV per GPa, though a soft crystal's error per GPa can be many times that, and those tests say nothing of a magnet's slopes."}, "notes": ["The remaining notes are on the crystal's structure and ground state.", "In our tests on oxides, the gap in r²SCAN with a U missed measured ones by 0.5 eV on average, and was about as often too wide as too narrow.", "r²SCAN+U can choose the wrong magnetic order, or give one to a crystal that really has none."], "caution": "Some of these results are doubtful; see the notes after them.", "values": {"gap_slope_with_pressure_meV_per_GPa": 30.7, "gap_slope_with_log_volume_eV": -0.88, "least_direct_gap_slope_with_log_volume_eV": -0.32, "log_moment_slope_with_log_volume": 0.01, "hydrostatic_bulk_modulus_GPa": 28.7}, "structure": {"cell": {"a": 4.898, "c": 8.845}, "sites": [["Cs", "1a", 0, 0, 0], ["V", "1b", 0, 0, 0.5], ["S", "2d", "1/3", "2/3", 0.3102], ["O", "2d", "1/3", "2/3", 0.1459], ["O", "6g", 0.0713, 0.3614, 0.3666]], "relaxed_in": "r²SCAN+U (U = 1 eV on V)", "starting_structure": "a calculated one from the Materials Project"}, "ground_state": {"method": "r²SCAN+U", "program": "dft", "energy_above_hull_meV_per_atom": 0, "band_gap_eV": 1.57, "magnetic_order": "ferromagnetic", "kind_of_order_is_decided_in_this_method": false}, "notes_on_the_results": {"notes": ["With 2% less and more volume (steps of 0.02 in ln V), and the shape and atoms relaxed, in the same magnetic order, the pressure changes by +0.61 and −0.54 GPa, which is a bulk modulus of 28.7 GPa. Each 1% of volume changes a by 0.22% and c by 0.55%.", "The r²SCAN+U gap changes by +17 meV when squeezed and by −18 meV when stretched, so dE/d ln V is −0.88 eV and dE/dP is 30.7 meV per GPa.", "The least direct gap changes by +6 meV when squeezed and by −7 meV when stretched, so its dE/d ln V is −0.32 eV and its dE/dP is 11.2 meV per GPa.", "The integral of the spin density's size, which is 0.18 μB per atom, changes by −0.03% when squeezed and by +0.02% when stretched, so d ln m/d ln V is 0.01. The net moment doesn't change.", "A slope of under 1 eV in the volume is within the method's error, so even its sign is unsure.", "The remaining notes are on the crystal's structure and ground state.", "The magnetic order is undecided, since the lowest states are too close to rank with confidence."]}, "run_times": {"this_property": ["r²SCAN+U relaxation in a fixed cell, 5 runs (12 atoms, 243 k-points, spin-polarised): from 12 s (1 step) to 25 s (4 steps) on 16 vCPUs (AMD EPYC), summing to 91 s.", "r²SCAN+U single point with band energies, 3 runs (12 atoms, 243 k-points, bands at 38 k-points, spin-polarised): 11 to 13 s each on 16 vCPUs (AMD EPYC), summing to 36 s.", "Together these used 34 vCPU-minutes."]}}